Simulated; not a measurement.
{"formula": "Ca2ZnSnO5", "space_group": "Cmc2_1", "property": "large polarons", "method": {"name": "r²SCAN, by Fröhlich's model and Feynman's solution of it, from the band masses, the Born charges and the vibrations at Γ", "program": "dft", "known_error": "In our tests on six simple semiconductors and halides, the electrons' coupling lay within 20% of the value that follows from measurements in five (listed by Devreese, arXiv:cond-mat/0004497) and was half of it in CuCl (whose measured phonon we took from memory), and holes, edges of d or f bands and compounds of Pb, Bi or Po weren't tested."}, "notes": ["Spin–orbit coupling is left out. Where an edge is made of the levels of Sn, other than s levels, it can change that carrier's mass severalfold, and the other values change with the mass.", "Masses are in electron masses, at the polar phonons' energy from each band edge, and α is the Fröhlich coupling. The model leaves out short-range forces, which can trap a carrier whatever its α.", "The remaining notes are on the crystal's structure and ground state.", "The gap in r²SCAN is typically 20 to 30% too narrow, by our tests."], "caution": "Some of these results are doubtful; see the notes after them.", "structure": {"cell": {"a": 3.209, "b": 13.548, "c": 10.451}, "sites": [["Ca", "4a", 0, 0.1138, 0], ["Ca", "4a", 0, 0.1216, 0.4506], ["Zn", "4a", 0, 0.4904, 0.2413], ["Sn", "4a", 0, 0.228, 0.7044], ["O", "4a", 0, 0.0773, 0.681], ["O", "4a", 0, 0.2747, 0.3356], ["O", "4a", 0, 0.2796, 0.0681], ["O", "4a", 0, 0.3748, 0.6699], ["O", "4a", 0, 0.4977, 0.9277]], "relaxed_in": "r²SCAN", "starting_structure": "a calculated one from the Alexandria database"}, "values": {"electron_frohlich_coupling": 1.53, "electron_polaron_binding_meV": 101, "electron_polaron_mass_m_e": 0.45, "hole_frohlich_coupling": 4.93, "hole_polaron_binding_meV": 340, "hole_polaron_mass_m_e": null, "mean_longitudinal_polar_phonon_meV": 65}, "ground_state": {"method": "r²SCAN", "program": "dft", "energy_above_hull_meV_per_atom": 79, "magnetic_order": "none"}, "notes_on_the_results": {"notes": ["ε∞ is 3.85 and ε₀ is 12.5, and 1/ε∞ − 1/ε₀, as a mean over directions, is 0.180. The longitudinal polar modes that screen most lie between 40 and 84 meV.", "Electrons, at Γ: the conductivity mass is 0.34, and α uses ⟨√m⟩² = 0.33. Summed over the polar modes, α is 1.53, and with a mean phonon of 64 meV the length √(ħ/2mω) is 13.4 Å. The polaron is bound by 101 meV, and its mass is 0.45.", "Holes, at Γ: the conductivity mass is 3.2, and α uses ⟨√m⟩² = 3.5. Summed over the polar modes, α is 4.93, and with a mean phonon of 64 meV the length √(ħ/2mω) is 4.1 Å. The polaron is bound by 340 meV, and its mass is 30. With the band's anisotropy, the coupling adds to the polaron's mass, to first order, as α = 7.51 would in a round band. By direction and band, the masses run from about 0.54 to 25 or more, so one mass stands for them only roughly. The polaron's mass counts as no value, since at so strong a coupling it rises steeply with any error in α, and the carrier may trap itself. Many carriers would lie further from the edge than the band was followed, so the conductivity mass and the polaron's mass are rough.", "Each band within 0.12 eV of an edge is calculated out to 0.4 Å⁻¹ from it, and interpolated smoothly between the calculated directions. The conductivity mass is from the carriers' mean squared speed in those bands, by Boltzmann's weights. Their kT is set to two fifths of the phonons' energy, so that a parabolic band's current would be carried at that energy.", "For the coupling and the range of masses, a band is taken as a parabola in each direction, which understates α and the polaron's mass where it flattens further out. Where it doesn't reach the phonons' energy, the parabola is fitted where it comes nearest to that, and is rough. In the coupling, a split-off band counts by its Boltzmann factor at 300 K, or is left out if it's over 0.04 eV away and flat in some direction. A polaron's mass is the conductivity mass times the factor that Feynman's whole solution gives for the ellipsoid that best fits its band.", "The stiffness against its softest strain is too small, or too uncertain, to tell whether the structure is mechanically stable."]}, "run_times": {"this_property": ["r²SCAN DFPT Γ-point phonons, permittivity and Born charges with their ground state (18 atoms, 80 k-points, further k-points of its own for the field's response): 1.7 min on 16 vCPUs (Intel Xeon).", "r²SCAN single point with band energies (18 atoms, 81 k-points, bands at 56 k-points): 7 s on 16 vCPUs (AMD EPYC).", "Together these used 29 vCPU-minutes."]}}